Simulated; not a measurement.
{"formula": "Pr2MoB2O9", "space_group": "P-1", "property": "point defect", "of": {"defect": "Be on B's site", "site": ["B", "2i", 0.2386, 0.7483, 0.8443]}, "method": {"name": "r²SCAN supercell at one k-point, searched from several starting structures in PBEsol, corrected for its size, and set against HSE06's band edges", "program": "VASP 6.6.1, with our DFT code for the band edges and the permittivity, and pydefect 0.10.1 for the correction", "known_error": "Twenty-four acceptors' levels were 0.26 eV from measured ones on average, and mostly too deep; formation energies were 0.5 eV off for Schottky and Frenkel pairs, nearly all in halides, and a like calculation of neutral oxygen vacancies was 0.8 eV off."}, "notes": ["Charges from +1 to −1 were calculated, in a supercell of 84 atoms whose images lie 10.0 Å apart. There, at one mean-value k-point, away from Γ, VASP relaxed twelve defect structures with PBEsol, and then, with r²SCAN, the best at each charge that the defect held. A relaxation stops, often at its first step in the second functional, once it is predicted to gain under 4 meV more in the first or 8 meV in the second, and that gain is counted. One that runs out of steps may have up to 50 meV left. The size correction (after Kumagai and Oba) uses a static permittivity of 9.6 to 11.4 by axis. Of two sites it is on the one that is lowest at a charge of −1, by 0.53 eV in PBEsol. Its other charges were started only there, and on another site its levels may differ.", "Aligned by the mean electrostatic potential, HSE06's valence-band top lies 0.80 eV below r²SCAN's, and its conduction-band bottom 0.35 eV above r²SCAN's, whose gap is 3.58 eV with the supercell's settings. The 4f electrons of Pr are held in the core, so any band edge, level or trapping that they would bring is left out. Unless it is said below, a deep level stays put while those edges move, so its depth changes by that edge's shift.", "The competing phases have Pr only as trivalent, so a real phase with another valence could raise the defect's least cost.", "A real Pr ion may take a hole itself, and turn tetravalent, so a state or level that has holes on other atoms may not be real.", "The remaining notes are on the crystal's structure and ground state.", "Pr is calculated as trivalent, with its 4f electrons held in the core, so their moment and levels are left out. Its PAW file is pslibrary's, regenerated with an added f projector that was set by agreement with VASP.", "Pr's filled 4f level can really lie above the anions' bands, and narrow the gap greatly.", "The gap in r²SCAN is usually too narrow, unless a real 4f level lies inside it."], "caution": "Some of these results are doubtful; see the notes after them.", "structure": {"cell": {"a": 5.311, "b": 7.036, "c": 10.633, "alpha": 74.89, "beta": 76.24, "gamma": 73.38}, "sites": [["Pr", "2i", 0.1304, 0.4204, 0.3145], ["Pr", "2i", 0.3449, 0.2948, 0.9519], ["Mo", "2i", 0.4666, 0.7905, 0.4193], ["B", "2i", 0.0425, 0.9114, 0.1369], ["B", "2i", 0.2386, 0.7483, 0.8443], ["O", "2i", 0.0248, 0.7182, 0.1448], ["O", "2i", 0.0471, 0.6444, 0.8599], ["O", "2i", 0.1904, 0.9569, 0.8151], ["O", "2i", 0.1925, 0.3165, 0.5567], ["O", "2i", 0.2663, 0.9754, 0.0765], ["O", "2i", 0.2677, 0.7093, 0.5697], ["O", "2i", 0.3595, 0.0552, 0.378], ["O", "2i", 0.4211, 0.6729, 0.2993], ["O", "2i", 0.4897, 0.6366, 0.8656]], "relaxed_in": "r²SCAN", "starting_structure": "a measured one from the Crystallography Open Database"}, "values": {"host_band_gap_eV": 4.73, "stable_charges": [1, 0, -1], "transition_levels": [{"charges": "+1/0", "above_valence_band_eV": 1.26, "below_conduction_band_eV": 3.48}, {"charges": "0/-1", "above_valence_band_eV": 1.26, "below_conduction_band_eV": 3.48}], "formation_energy_with_fermi_level_at_valence_band_top_eV": {"+1": 1.12, "0": 2.38, "-1": 3.63}, "formation_energy_with_fermi_level_in_mid_gap_eV": 1.27, "growth_for_these_energies": {"favours_the_defect": "most", "chemical_potentials_from_elements_at_0_K_eV": {"Be": -4.86, "B": -4.96}, "in_equilibrium_with": ["O₂ gas at 1000 K and 1 bar", "solid PrBO₃ from the Materials Project", "solid Pr₂Mo₃O₁₂ from the Materials Project", "solid BeO from the Materials Project"]}, "unpaired_electrons": {"+1": 0, "0": 1, "-1": 0}, "capture_of_a_carrier": {"charge_before": 0, "captures": "electron", "zero_phonon_line_eV": 3.48, "relaxation_energy_eV": 1.54, "mean_phonon_energy_meV": 64, "huang_rhys_factor": 24.2, "classical_barrier_to_nonradiative_capture_eV": 0.61, "emission_peak_if_radiative_eV": 1.93, "emission_width_at_300_K_eV": 0.8}}, "ground_state": {"method": "r²SCAN", "program": "our DFT code", "energy_above_hull_meV_per_atom": 0, "magnetic_order_without_4f_moments": "none"}, "notes_on_the_results": {"notes": ["At a charge of −1, it has 3 O at 1.54 Å, where B had 3 O at 1.38 Å. At a charge of 0, with one unpaired electron and 82% of the atoms' spin on two O, it has 3 O at 1.53 to 1.57 Å, where B had 3 O at 1.38 Å, and lies 0.3 Å off the site. At a charge of +1, it has 4 O at 1.56 to 1.81 Å, where B had 3 O at 1.38 Å (of which 1 O is now 2.30 Å away), and lies 1.2 Å off the site, and one O atom has moved 0.9 Å off its site, and two O have formed a bond of 1.47 Å.", "At a charge of 0 the defect can capture an electron from the conduction-band bottom, which frees 3.48 eV. The atoms then move, by 3.6 amu^½ Å in mass-weighted distance, and give 1.54 eV to phonons, so the emission peaks at 1.93 eV. Of that relaxation, 0.34 eV is the correction for the cell's size, mostly for the ions' polarisation beyond it. The motion and its forces are only those within the cell. By the forces that set off that motion, the phonons' mean energy is 64 meV, and so the Huang–Rhys factor is 24. That makes the band 0.74 eV wide at half its height in the cold, and 0.80 eV at 300 K. The two states' parabolas cross 0.61 eV up, which is the classical barrier to capture without light. Any error in HSE06's gap passes into these energies. Stiff modes rule the phonons' mean energy, so the Huang–Rhys factor is a lower bound. The electron is taken from its band's edge, though by this method it first traps itself in this crystal, by 1.02 eV, which would lower the zero-phonon line by as much. In our tests in GaN, this method's emission peaks were 0.15 to 0.9 eV too low.", "O₂ is taken as no richer than at 1000 K and 1 bar, and all else is at 0 K. With the Fermi level less than 1.10 eV below the conduction-band bottom its energy is below zero, so it would form until it had pushed the Fermi level back.", "The charge 0 is stable by only 0.01 eV, which is within this method's error, so it may not be stable at all. This Be has no valence electron left to give once the defect's charge is −1, so at +1 the further holes are on the host's atoms. Only the nearest neighbours are listed, so longer bonds may be left out. In such a compound of Mo, HSE06's gap may be too wide as well as too narrow, and the levels' depths err with it. The edges' error also passes into the formation energies of charged states, and of those with a shallow or localised carrier."]}, "run_times": {"this_property": ["Our DFT code, r²SCAN single point (28 atoms, 24 k-points): 22 s on 4 vCPUs (AMD EPYC).", "Our DFT code, HSE06 single point with band energies (28 atoms, 18 k-points, bands at 5 k-points): 2.9 min on 16 vCPUs (AMD EPYC).", "Our DFT code, r²SCAN single point with band energies (28 atoms, 64 k-points, bands at 4 k-points): 13 s on 16 vCPUs (AMD EPYC).", "Our DFT code, r²SCAN DFPT Γ-point phonons, permittivity and Born charges with their ground state (28 atoms, 24 k-points): 31 min on 16 vCPUs (AMD EPYC).", "pydefect, finite-size charge corrections, 14 runs: 2 to 4 s each on 4 vCPUs (AMD EPYC), summing to 40 s.", "Its runs, timed or not, include those on the perfect crystal, and any on an element, but not those behind its hull of competing phases."]}}